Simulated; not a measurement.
{"material": "amorphous SiO₂/largely crystalline HfO₂ with an oxide layer of 75% Zr and 25% P", "family": "dipole layers between amorphous silica and largely crystalline hafnia", "design": {"dopant": "P", "codopant": "Zr", "share": 75}, "added_cations_1e14_per_cm2": {"P": 1.81, "Zr": 5.44}, "method": "Learned potentials made this structure. NEP89 quenched the two films, and PET-MAD relaxed them, and then, with every mass set to 25 u, melted the middle of the stack at 5000 K, held it at 3200 K for 4.5 ps, cooled it to 1400 K in 9 ps and then to 100 K, and relaxed it. r²SCAN at 500 eV (PAW, Γ point, dipole correction) then relaxed it for up to 12 steps, towards 0.12 eV/Å. Atoms tagged 0 stayed where the potentials put them, and those tagged 2 moved as one body. The undoped stacks' and crystalline oxides' values were calculated beforehand in the DFT code, with the same PAW files. A threshold shift is the vacuum step of a blank, which is the same stack with a layer of HfO₂, less this stack's. In trials with P alone, no chain of bonds joined the silica to the hafnia in 3 of 16 cells. The shift of such a cell is that of two separate faces with the oxide between them, and not of a bonded gate stack.", "check_against_measurements": "This method missed its check: for six elements, differences between mean shifts were 0.32 V off, where 0.25 was allowed and predicting no change gives 0.44. That supports a large change's direction, and not its size. The other quantities are unchecked. No measured shift was compared for P. No measured shift was compared for Zr.", "limits": "There is no silicon channel, gate metal or fixed charge, and the layer was put at the interface by hand. The potentials have no explicit long-range electrostatics. PET-MAD's energies favour large dipoles more than r²SCAN's do, so it probably exaggerates differences between layers. The slab's free faces can set its gap. The melt's height is fixed by an assumed volume for each oxide, which the added thickness mostly repeats.", "note": "This is one small glass. Its step scatters from glass to glass by 0.6 to 1.2 V, depending on the layer, so only the mean of many is a prediction. A state's shares are as the DFT code divides it among the atoms, and another division would give other shares.", "zero_of_the_shifts": "The blank only adds HfO₂ to HfO₂, which should shift nothing, yet its vacuum step lies 0.26 ± 0.05 V from that of the stack with no layer, for an unknown cause. So the zero of these shifts is unsure by about that much, and those from the blank were mostly more negative than the measured ones. This layer's mean shift is negative from the blank and positive from the stack with no layer, so the calculation doesn't show which way it moves a threshold.", "threshold_shift_of_all_cells_V": {"mean": -0.114, "standard_error": 0.075, "cells": 125, "mean_from_the_stack_with_no_layer": 0.138}, "r2SCAN": {"vacuum_step_hafnia_less_silica_eV": -2.002, "slab_gap_eV": 3.738, "highest_filled_state_shares": {"Si": 0.03, "O": 0.95, "Hf": 0.0, "Zr": 0.01, "P": 0.0}, "lowest_empty_state_shares": {"Si": 0.01, "O": 0.36, "Hf": 0.21, "Zr": 0.42, "P": 0.0}, "threshold_shift_V": 0.375, "largest_force_left_eV_per_angstrom": 0.09, "dopants": {"P": {"effective_coordination_number": 3.95, "oxygen_bond_angstrom": 1.534, "share_of_its_oxygens_on_Si": 0.0, "share_of_its_oxygens_on_Hf": 0.5}, "Zr": {"effective_coordination_number": 4.74, "oxygen_bond_angstrom": 2.06, "share_of_its_oxygens_on_Si": 0.44, "share_of_its_oxygens_on_Hf": 0.36}}, "Si_O_Si_bridges": 42, "oxygens_on_one_Si": 12, "O_O_bonds": 0}, "structure_from_the_learned_potentials": {"cell_angstrom": [10.5, 10.5, 30.0], "elements": "Si Si O O Si O O Si O Si Si Si O O O O Si Si O O O O Si O O O O O Si O Si O O O O O Si O Si O Si O O O O O O O O O Si O Si Si Si Si O Si O O O O O Si Si O O O O O O Si O O O O O O Hf O O O O O Hf O O Hf O Hf O O Hf O O O Hf Hf O Hf Hf O O Hf O O O O Hf Hf O Hf Hf Hf O O O O Hf O O O O O O O Hf O Hf Hf O O Hf O O O O Hf Hf Hf O Hf O O O O O O O O O O O O O O Zr O O Zr P P Zr Zr Zr O O Zr O", "tags": "1001111011100101110100101010010110101001110001111110100011100001001110101122122121122222211111211212222112122221212111122211111121222121212111221111111111111111111111111", "positions_angstrom": [[8.977, 6.28, 11.292], [10.06, 7.42, 6.53], [2.42, 7.739, 7.669], [3.795, 8.149, 10.046], [9.928, 0.337, 13.91], [0.796, 3.536, 9.785], [6.239, 3.446, 10.373], [6.4, 3.985, 7.077], [5.005, 10.276, 10.4], [4.175, 10.369, 16.989], [8.956, 2.132, 11.81], [7.18, 6.887, 6.224], [9.618, 8.591, 7.582], [5.062, 2.366, 12.295], [2.889, 2.609, 8.593], [0.822, 9.03, 9.512], [0.616, 3.954, 11.385], [7.649, 3.974, 9.854], [6.654, 5.325, 6.134], [1.828, 6.806, 10.941], [2.307, 5.9, 5.873], [6.117, 7.909, 5.493], [5.06, 3.753, 11.404], [0.992, 3.598, 7.067], [3.904, 4.199, 10.304], [8.722, 7.001, 5.664], [0.65, 8.787, 12.039], [6.251, 1.048, 8.64], [8.091, 9.01, 7.947], [10.078, 5.172, 11.732], [3.432, 8.661, 8.519], [1.646, 0.514, 10.926], [4.287, 9.283, 15.838], [0.709, 1.144, 8.514], [8.705, 2.8, 10.294], [4.889, 4.062, 7.646], [0.68, 7.894, 10.666], [2.571, 5.163, 8.347], [4.986, 8.916, 6.118], [3.214, 9.525, 12.304], [1.469, 10.497, 9.387], [1.042, 0.204, 13.611], [0.806, 8.001, 5.626], [0.138, 6.085, 7.291], [6.625, 2.439, 6.495], [6.414, 4.623, 17.17], [7.109, 0.853, 11.162], [9.78, 7.228, 10.246], [10.43, 2.694, 12.155], [7.862, 5.428, 10.502], [4.411, 9.065, 11.289], [2.778, 10.134, 8.511], [1.663, 10.042, 12.26], [1.266, 2.675, 8.402], [3.678, 4.028, 8.713], [6.469, 0.862, 7.016], [4.95, 5.04, 12.329], [6.464, 1.56, 12.555], [7.695, 2.645, 12.728], [7.447, 4.266, 8.276], [7.717, 10.283, 6.96], [4.834, 8.659, 7.725], [3.55, 8.438, 5.432], [6.493, 0.103, 9.889], [1.484, 5.181, 7.121], [7.299, 7.582, 7.71], [1.96, 4.323, 12.22], [7.603, 9.474, 9.45], [9.212, 0.575, 12.424], [5.354, 0.035, 6.091], [5.639, 8.424, 12.101], [2.321, 7.546, 6.054], [7.824, 6.009, 19.001], [10.143, 4.108, 20.263], [3.604, 4.336, 24.517], [6.049, 7.831, 24.565], [7.627, 0.814, 20.802], [6.369, 6.079, 22.753], [7.486, 0.831, 23.033], [9.514, 8.03, 17.016], [3.648, 6.076, 22.557], [7.781, 0.436, 17.006], [6.47, 7.843, 17.181], [8.902, 9.578, 22.556], [7.486, 4.33, 23.039], [8.856, 7.831, 24.514], [3.602, 0.832, 24.508], [2.237, 7.828, 23.035], [6.044, 0.826, 24.558], [0.461, 4.044, 18.326], [7.381, 9.437, 19.091], [10.056, 2.102, 18.548], [8.962, 9.541, 20.427], [0.06, 5.988, 18.732], [8.85, 0.833, 24.509], [6.804, 8.269, 14.705], [0.512, 7.98, 18.311], [10.15, 6.078, 24.142], [10.196, 7.874, 20.278], [2.237, 4.33, 23.039], [4.902, 9.577, 24.136], [6.368, 2.581, 22.751], [1.122, 9.579, 22.755], [6.578, 4.353, 19.101], [10.07, 9.851, 18.699], [6.048, 4.326, 24.568], [2.473, 7.892, 20.996], [8.896, 2.584, 22.556], [4.899, 6.077, 24.144], [2.234, 0.831, 23.037], [3.647, 2.587, 22.558], [9.257, 6.06, 20.39], [7.489, 7.828, 23.038], [3.525, 2.525, 20.45], [1.118, 6.078, 22.748], [7.468, 2.483, 18.773], [5.211, 1.214, 17.16], [4.92, 8.048, 20.425], [8.938, 2.431, 20.383], [8.854, 4.336, 24.514], [3.65, 9.576, 22.552], [1.117, 2.579, 22.747], [9.7, 3.911, 16.867], [5.316, 5.786, 19.616], [4.708, 3.247, 18.928], [2.805, 4.4, 20.888], [0.963, 0.717, 19.222], [10.205, 0.806, 20.785], [10.149, 9.578, 24.144], [3.615, 6.303, 20.516], [0.799, 7.827, 24.564], [0.793, 0.831, 24.566], [4.899, 2.579, 24.143], [2.129, 2.562, 18.851], [0.797, 4.327, 24.565], [7.754, 7.747, 20.909], [3.606, 7.83, 24.507], [3.603, 9.565, 20.282], [10.148, 2.58, 24.141], [6.46, 7.578, 19.164], [9.042, 9.556, 14.45], [6.401, 0.676, 18.874], [6.373, 9.578, 22.745], [8.896, 6.081, 22.556], [9.693, 1.501, 15.021], [2.838, 0.846, 16.966], [6.048, 5.552, 14.913], [7.629, 4.164, 20.884], [4.06, 6.309, 16.7], [4.864, 0.923, 20.253], [4.655, 3.599, 15.721], [3.589, 6.916, 13.854], [1.619, 7.091, 16.674], [7.115, 3.199, 15.355], [6.456, 0.322, 13.545], [4.673, 9.698, 18.423], [3.124, 5.908, 12.209], [2.273, 4.616, 17.199], [2.041, 9.466, 18.934], [4.958, 7.43, 15.188], [2.664, 6.156, 17.246], [6.068, 4.278, 15.71], [7.984, 8.989, 16.354], [7.429, 8.992, 13.005], [3.689, 2.703, 17.242], [2.375, 0.832, 20.847], [8.354, 7.302, 12.369], [8.611, 2.287, 16.448], [2.656, 6.531, 18.752]]}, "structure_after_r2SCAN": {"cell_angstrom": [10.5, 10.5, 30.0], "elements": "Si Si O O Si O O Si O Si Si Si O O O O Si Si O O O O Si O O O O O Si O Si O O O O O Si O Si O Si O O O O O O O O O Si O Si Si Si Si O Si O O O O O Si Si O O O O O O Si O O O O O O Hf O O O O O Hf O O Hf O Hf O O Hf O O O Hf Hf O Hf Hf O O Hf O O O O Hf Hf O Hf Hf Hf O O O O Hf O O O O O O O Hf O Hf Hf O O Hf O O O O Hf Hf Hf O Hf O O O O O O O O O O O O O O Zr O O Zr P P Zr Zr Zr O O Zr O", "tags": "1001111011100101110100101010010110101001110001111110100011100001001110101122122121122222211111211212222112122221212111122211111121222121212111221111111111111111111111111", "positions_angstrom": [[8.951, 6.226, 11.264], [10.06, 7.42, 6.53], [2.42, 7.739, 7.669], [3.761, 8.123, 10.043], [9.849, 0.163, 13.898], [0.761, 3.524, 9.766], [6.218, 3.35, 10.325], [6.4, 3.985, 7.077], [4.972, 10.263, 10.373], [3.862, 10.082, 16.743], [8.952, 2.058, 11.803], [7.18, 6.887, 6.224], [9.618, 8.591, 7.582], [5.075, 2.347, 12.311], [2.889, 2.609, 8.593], [0.778, 9.008, 9.454], [0.585, 3.918, 11.366], [7.638, 3.899, 9.841], [6.654, 5.325, 6.134], [1.765, 6.699, 10.718], [2.307, 5.9, 5.873], [6.117, 7.909, 5.493], [5.09, 3.715, 11.39], [0.992, 3.598, 7.067], [3.913, 4.197, 10.3], [8.722, 7.001, 5.664], [0.658, 8.651, 11.965], [6.251, 1.048, 8.64], [8.091, 9.01, 7.947], [10.076, 5.152, 11.723], [3.432, 8.661, 8.519], [1.572, 0.445, 10.926], [4.054, 9.008, 15.599], [0.709, 1.144, 8.514], [8.684, 2.712, 10.282], [4.889, 4.062, 7.646], [0.634, 7.821, 10.552], [2.571, 5.163, 8.347], [4.986, 8.916, 6.118], [3.187, 9.51, 12.284], [1.442, 10.47, 9.367], [0.966, 0.025, 13.615], [0.806, 8.001, 5.626], [0.138, 6.085, 7.291], [6.625, 2.439, 6.495], [6.01, 4.332, 17.004], [7.077, 0.793, 11.177], [9.702, 7.183, 10.186], [10.408, 2.656, 12.146], [7.832, 5.327, 10.542], [4.372, 9.056, 11.264], [2.778, 10.134, 8.511], [1.609, 9.937, 12.234], [1.266, 2.675, 8.402], [3.678, 4.028, 8.713], [6.469, 0.862, 7.016], [4.993, 5.035, 12.256], [6.456, 1.506, 12.575], [7.706, 2.57, 12.733], [7.447, 4.266, 8.276], [7.717, 10.283, 6.96], [4.834, 8.659, 7.725], [3.55, 8.438, 5.432], [6.47, 0.084, 9.879], [1.484, 5.181, 7.121], [7.299, 7.582, 7.71], [1.957, 4.26, 12.163], [7.591, 9.466, 9.447], [9.204, 0.49, 12.399], [5.354, 0.035, 6.091], [5.594, 8.373, 12.038], [2.321, 7.546, 6.054], [7.453, 5.653, 18.797], [9.741, 3.752, 20.052], [3.189, 3.984, 24.277], [5.634, 7.479, 24.325], [7.222, 0.46, 20.561], [5.954, 5.727, 22.512], [7.071, 0.479, 22.792], [9.158, 7.593, 16.891], [3.233, 5.724, 22.316], [7.442, 0.164, 16.852], [6.124, 7.509, 16.977], [8.488, 9.226, 22.316], [7.072, 3.978, 22.798], [8.442, 7.479, 24.273], [3.188, 0.48, 24.268], [1.823, 7.476, 22.794], [5.629, 0.474, 24.317], [0.119, 3.727, 18.139], [7.021, 9.082, 18.828], [9.667, 1.766, 18.302], [8.579, 9.196, 20.186], [-0.213, 5.65, 18.626], [8.436, 0.481, 24.269], [6.653, 8.084, 14.585], [0.192, 7.617, 18.117], [9.736, 5.726, 23.902], [9.8, 7.548, 20.073], [1.823, 3.978, 22.799], [4.488, 9.224, 23.896], [5.953, 2.229, 22.51], [0.708, 9.227, 22.514], [6.179, 4.009, 18.908], [9.688, 9.504, 18.453], [5.633, 3.974, 24.328], [2.063, 7.549, 20.745], [8.482, 2.232, 22.316], [4.485, 5.725, 23.904], [1.819, 0.479, 22.797], [3.232, 2.235, 22.318], [8.878, 5.718, 20.175], [7.074, 7.476, 22.798], [3.113, 2.182, 20.195], [0.704, 5.726, 22.507], [7.092, 2.163, 18.572], [4.875, 0.931, 16.952], [4.516, 7.715, 20.181], [8.544, 2.092, 20.16], [8.44, 3.984, 24.274], [3.236, 9.224, 22.312], [0.702, 2.227, 22.507], [9.294, 3.704, 16.765], [4.934, 5.444, 19.44], [4.306, 2.925, 18.7], [2.376, 4.06, 20.634], [0.562, 0.375, 18.974], [9.804, 0.46, 20.543], [9.735, 9.226, 23.903], [3.203, 5.963, 20.268], [0.384, 7.474, 24.324], [0.379, 0.479, 24.326], [4.485, 2.227, 23.903], [1.747, 2.196, 18.594], [0.383, 3.975, 24.324], [7.35, 7.412, 20.678], [3.192, 7.478, 24.266], [3.219, 9.235, 20.036], [9.734, 2.227, 23.901], [6.076, 7.219, 18.955], [8.938, 9.393, 14.414], [6.036, 0.344, 18.652], [5.959, 9.225, 22.504], [8.482, 5.729, 22.316], [9.595, 1.311, 15.024], [2.516, 0.536, 16.683], [5.806, 5.265, 14.756], [7.229, 3.81, 20.678], [3.673, 6.021, 16.357], [4.463, 0.595, 20.029], [4.342, 3.307, 15.482], [3.452, 6.84, 13.604], [1.211, 6.736, 16.416], [6.806, 2.899, 15.228], [6.434, 0.252, 13.544], [4.311, 9.397, 18.189], [3.113, 5.826, 11.953], [1.932, 4.307, 16.989], [1.674, 9.149, 18.679], [4.8, 7.177, 14.994], [2.31, 5.852, 16.961], [5.754, 3.981, 15.531], [7.708, 8.696, 16.279], [7.355, 8.904, 12.944], [3.324, 2.398, 16.964], [1.962, 0.489, 20.608], [8.311, 7.25, 12.327], [8.317, 2.002, 16.339], [2.354, 6.278, 18.459]]}, "run_times": ["melt and quench of 2 cells with the learned potential PET-MAD, 64 runs (169 atoms): 2,249 to 5,240 s each on 4 vCPUs (AMD EPYC, Intel Xeon).", "r²SCAN relaxation, 126 runs (169 atoms): 118 to 813 s each on 16 vCPUs (AMD EPYC, Intel Xeon).", "HSE06 single point, 3 runs (169 atoms): 500 to 731 s each on 16 vCPUs (AMD EPYC)."]}